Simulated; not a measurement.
{"formula": "Mg4IrPt3", "space_group": "P4/mmm", "property": "Mössbauer parameters", "of": {"nucleus": "193Ir"}, "method": {"name": "r²SCAN", "program": "dft", "known_error": "These runs use's own PAW data, which differ from the ground state's."}, "notes": ["Spin–orbit coupling is left out, which can move the gradients at and beside Ir and Pt. In our tests it moved some heavy elements' by next to nothing, and Bi's in Bi₂Se₃ by over half."], "values": {"sites": {"Ir": {"isomer_shift_mm_per_s": -0.48, "quadrupole_splitting_mm_per_s": 0.21, "Vzz_1e21_V_per_m2": 1.36, "asymmetry": 0, "Vzz_axis": "along c"}}}, "structure": {"cell": {"a": 4.401, "c": 6.256}, "sites": [["Mg", "4i", 0, 0.5, 0.2462], ["Ir", "1a", 0, 0, 0], ["Pt", "1b", 0, 0, 0.5], ["Pt", "1c", 0.5, 0.5, 0], ["Pt", "1d", 0.5, 0.5, 0.5]], "relaxed_in": "r²SCAN", "starting_structure": "a guess, made by putting other elements into another crystal's structure, and relaxing or resizing it with learned potentials"}, "ground_state": {"method": "r²SCAN", "program": "dft", "energy_above_hull_meV_per_atom": 14, "magnetic_order": "none"}, "notes_on_the_results": {"notes": ["The parameters are for atoms at rest. Velocities are for the γ ray of 73 keV. The splitting has the sign of eQVzz, for the ground level's tabulated quadrupole moment Q of +751 mb (Stone, IAEA, INDC(NDS)-0833, 2021).", "At Ir, a coarser mesh of k-points changes the quadrupole splitting by 0.03 mm/s.", "By Löwdin's projections in the DFT code, Ir's d orbitals hold 8.66 electrons, and dxy + dx²−y² − (dxz + dyz)/2 − dz² is +0.02, with z along the axis of Vzz. These counts move charge from anions to cations, so they compare only between sites with like neighbours, and to about 0.03 electron. A positive imbalance makes Vzz more positive, but uneven p orbitals, which aren't counted, often outweigh it.", "The isomer shift is against Ir metal, from the density at the nucleus by a straight line that is fitted to the measured shifts of 7 sites. So few sites make the known error itself unsure, and five of them are complex ions, which we calculated in salts of our own choice."]}, "run_times": {"this_property": ["r²SCAN single point with electric field gradients (8 atoms, 3,042 k-points): 69 s on 4 vCPUs (Intel Xeon).", "r²SCAN single point with electric field gradients on a coarser k-mesh as a check (8 atoms, 1,400 k-points): 54 s on 4 vCPUs (Intel Xeon).", "r²SCAN single point (8 atoms, 720 k-points): 17 s on 4 vCPUs (AMD EPYC).", "Together these used 9.3 vCPU-minutes."]}}